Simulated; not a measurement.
{"formula": "BiScV2O8", "space_group": "P-3m1", "property": "elastic stiffness", "method": {"name": "r²SCAN, from the stresses under strains of about 1% with the atoms relaxed, at 0 K", "program": "dft", "known_error": "In our tests of r²SCAN on semiconductors and insulators without moments, the bulk modulus was typically 6% from the measured one (167 crystals), and the shear modulus 4%, mostly too high (57)."}, "notes": ["The constants are the independent ones, in Voigt's notation, with x along a and y in the plane of a and b.", "The first three moduli are a polycrystal's, as Hill's means of Reuss's and Voigt's bounds, and they give the sound speeds and the Debye temperature. The hydrostatic bulk modulus is a single crystal's, in the limit of zero pressure. The minimum conductivity is Cahill's estimate of what vibrations alone would carry in the same solid fully disordered, at high temperature, and isn't the crystal's.", "An elastically stable crystal can still have unstable vibrations.", "The values leave out spin–orbit coupling.", "The remaining notes are on the crystal's structure and ground state.", "With spin–orbit coupling a gap in r²SCAN is usually too narrow, so it needn't be nearer the real one than the gap without."], "structure": {"cell": {"a": 5.624, "c": 6.443}, "sites": [["Bi", "1a", 0, 0, 0], ["Sc", "1b", 0, 0, 0.5], ["V", "2d", "1/3", "2/3", 0.2072], ["O", "2d", "1/3", "2/3", 0.9558], ["O", "6i", 0.1615, 0.8385, 0.2845]], "relaxed_in": "r²SCAN", "starting_structure": "a calculated one from the Alexandria database"}, "values": {"bulk_modulus_GPa": 106, "shear_modulus_GPa": 30.9, "young_modulus_GPa": 84.4, "poisson_ratio": 0.37, "elastically_stable": true, "elastic_constants_GPa": {"C11": 157, "C12": 89.8, "C13": 73.3, "C33": 170, "C44": 24.8, "C14": 8.5}, "density_g_per_cm3": 4.55, "hydrostatic_bulk_modulus_GPa": 106, "bulk_modulus_bounds_GPa": [106, 106], "shear_modulus_bounds_GPa": [28.7, 33.1], "universal_anisotropy_index": 0.77, "bulk_over_shear_modulus": 3.44, "young_moduli_along_x_y_z_GPa": [91.6, 91.6, 127], "linear_compressibilities_along_x_y_z_per_TPa": [3.1, 3.1, 3.2], "longitudinal_sound_speed_km_per_s": 5.69, "transverse_sound_speed_km_per_s": 2.6, "mean_sound_speed_km_per_s": 2.93, "debye_temperature_K": 357, "minimum_lattice_thermal_conductivity_W_per_m_K": 1.0}, "ground_state": {"method": "r²SCAN", "program": "dft", "energy_above_hull_meV_per_atom": 84, "magnetic_order": "none"}, "notes_on_the_results": {"notes": ["The remaining notes are on the crystal's structure and ground state.", "Without spin–orbit coupling, a wide gap in r²SCAN of an oxide of Bi is typically within about 10% of the measured edge of absorption."]}, "run_times": {"this_property": ["r²SCAN relaxation in a fixed cell for the elastic constants, 4 runs (12 atoms, 5×5×5 k-mesh): from 11 s (4 steps) to 16 s (5 steps) on 16 vCPUs (AMD EPYC), summing to 53 s.", "r²SCAN relaxation in a fixed cell for the elastic constants (12 atoms, 5×5×5 k-mesh, 1 step): 11 s on 4 vCPUs (AMD EPYC).", "Together these used 15 vCPU-minutes."]}}